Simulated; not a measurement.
{"formula": "CdZnS2", "space_group": "Pmc2_1", "property": "elastic stiffness", "method": {"name": "r²SCAN, from the stresses under strains of about 1% with the atoms relaxed, at 0 K", "program": "dft", "known_error": "In our tests of r²SCAN on semiconductors and insulators without moments, the bulk modulus was typically 6% from the measured one (167 crystals), and the shear modulus 4%, mostly too high (57)."}, "notes": ["The constants are the independent ones, in Voigt's notation, with x along a and y in the plane of a and b.", "The first three moduli are a polycrystal's, as Hill's means of Reuss's and Voigt's bounds, and they give the sound speeds and the Debye temperature. The hydrostatic bulk modulus is a single crystal's, in the limit of zero pressure. The minimum conductivity is Cahill's estimate of what vibrations alone would carry in the same solid fully disordered, at high temperature, and isn't the crystal's.", "An elastically stable crystal can still have unstable vibrations.", "The remaining notes are on the crystal's structure and ground state.", "The gap in r²SCAN is typically 20 to 30% too narrow, by our tests."], "structure": {"cell": {"a": 3.951, "b": 6.937, "c": 6.517}, "sites": [["Cd", "2a", 0, 0.1717, 0], ["Zn", "2b", 0.5, 0.3381, 0.4962], ["S", "2a", 0, 0.1804, 0.3904], ["S", "2b", 0.5, 0.3532, 0.8548]], "relaxed_in": "r²SCAN", "starting_structure": "a calculated one from the Alexandria database"}, "values": {"bulk_modulus_GPa": 68.1, "shear_modulus_GPa": 23.9, "young_modulus_GPa": 64.2, "poisson_ratio": 0.34, "elastically_stable": true, "elastic_constants_GPa": {"C11": 98.9, "C12": 53.5, "C13": 43.6, "C22": 104, "C23": 48.4, "C33": 120, "C44": 21.4, "C55": 20.1, "C66": 21.3}, "density_g_per_cm3": 4.5, "hydrostatic_bulk_modulus_GPa": 68.0, "bulk_modulus_bounds_GPa": [68.0, 68.3], "shear_modulus_bounds_GPa": [23.4, 24.4], "universal_anisotropy_index": 0.22, "bulk_over_shear_modulus": 2.85, "young_moduli_along_x_y_z_GPa": [67.9, 69.4, 92.6], "linear_compressibilities_along_x_y_z_per_TPa": [5.66, 4.63, 4.41], "longitudinal_sound_speed_km_per_s": 4.72, "transverse_sound_speed_km_per_s": 2.31, "mean_sound_speed_km_per_s": 2.59, "debye_temperature_K": 274, "minimum_lattice_thermal_conductivity_W_per_m_K": 0.65}, "ground_state": {"method": "r²SCAN", "program": "dft", "energy_above_hull_meV_per_atom": 13, "magnetic_order": "none"}, "run_times": {"this_property": ["r²SCAN relaxation in a fixed cell for the elastic constants, 6 runs (8 atoms, 108 k-points): from 20 s (5 steps) to 30 s (6 steps) on 16 vCPUs (AMD EPYC), summing to 2.6 min.", "r²SCAN relaxation in a fixed cell for the elastic constants (8 atoms, 108 k-points, 2 steps): 22 s on 4 vCPUs (AMD EPYC).", "Together these used 43 vCPU-minutes."]}}